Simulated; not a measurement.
{"formula": "ZrSe3", "space_group": "Cmcm", "property": "electric field gradients and quadrupole couplings", "method": {"name": "r²SCAN+rVV10", "program": "dft", "known_error": "In our tests on 74 crystals, 83 quadrupole couplings of various elements lay typically 10% from the measured ones, and within 25% four times in five, though small ones can be far off."}, "notes": ["The gradients are for atoms at rest. Vzz is the tensor's principal value of largest size. A coupling is the size of eQVzz/h, for the isotope's tabulated quadrupole moment Q (Stone, IAEA, INDC(NDS)-0833, 2021). A site's number counts its element's sites in the structure's order."], "caution": "Some of these results are doubtful; see the notes after them.", "structure": {"cell": {"a": 5.436, "b": 19.131, "c": 3.763}, "sites": [["Zr", "4c", 0, 0.173, 0.25], ["Se", "4c", 0, 0.7232, 0.25], ["Se", "8g", 0.2162, 0.9121, 0.25]], "relaxed_in": "r²SCAN+rVV10", "starting_structure": "a calculated one from the Alexandria database"}, "values": {"sites": {"Zr": {"Vzz_1e21_V_per_m2": -0.59, "asymmetry": 0.92, "Vzz_axis": "along c", "isotope": "91Zr", "quadrupole_coupling_size_MHz": 2.5, "highest_NQR_line_MHz": 0.67}, "Se1": {"Vzz_1e21_V_per_m2": -4.1, "asymmetry": 0.76}, "Se2": {"Vzz_1e21_V_per_m2": 49.5, "asymmetry": 0.06}}}, "ground_state": {"method": "r²SCAN+rVV10", "program": "dft", "energy_above_hull_meV_per_atom": 6, "magnetic_order": "none"}, "notes_on_the_results": {"notes": ["Where the asymmetry is near 1, Vzz's sign and axis say little.", "The remaining notes are on the crystal's structure and ground state.", "The crystal lies 6 meV per atom above another structure of this formula, a measured one (COD 1538873) in space group P2_1/m.", "At its size, the gap in r²SCAN+rVV10 is typically 20 to 40% too narrow, by our tests, and can be under half the real one."]}, "run_times": {"this_property": ["r²SCAN+rVV10 single point with electric field gradients (8 atoms, 192 k-points): 16 s on 4 vCPUs (AMD EPYC)."]}}